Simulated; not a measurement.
{"formula": "C5H17N2NaO11P2", "space_group": "P-1", "property": "spin–orbit splittings at the band edges", "method": {"name": "r²SCAN with spin–orbit coupling", "program": "dft", "known_error": "In our tests on 11 semiconductors with no atom heavier than tellurium, r²SCAN's split-off energies were typically 5% under the measured ones (in Carrier and Wei, arXiv:cond-mat/0403409), while its gaps are usually too narrow, and its spin splittings have had only one test against measurement (Sakano et al., arXiv:1205.3005)."}, "notes": ["The bands, and so the gap, were made self-consistent with spin–orbit coupling, with no atom moved.", "The crystal has an inversion, which with time reversal keeps every level twofold, so no band's spins are split.", "Coordinates of k are in the reciprocal axes of the conventional cell.", "The remaining notes are on the crystal's structure and ground state.", "The gap in r²SCAN+rVV10 is typically 20 to 30% too narrow, by our tests."], "structure": {"cell": {"a": 6.609, "b": 6.527, "c": 15.387, "alpha": 83.9, "beta": 83.36, "gamma": 85.95}, "sites": [["Na", "2i", 0.1524, 0.2886, 0.0542], ["C", "2i", 0.0599, 0.2057, 0.3987], ["C", "2i", 0.0844, 0.2378, 0.483], ["C", "2i", 0.2172, 0.1688, 0.3239], ["C", "2i", 0.2448, 0.7317, 0.5297], ["C", "2i", 0.3287, 0.3654, 0.2857], ["P", "2i", 0.1411, 0.5577, 0.2411], ["P", "2i", 0.4616, 0.7098, 0.7966], ["O", "2i", -0.0077, 0.0047, 0.1348], ["O", "2i", 0.019, 0.6539, 0.3166], ["O", "2i", 0.0241, 0.4493, 0.1823], ["O", "2i", 0.2076, 0.6409, 0.0039], ["O", "2i", 0.2704, 0.7291, 0.1821], ["O", "2i", 0.3221, 0.8684, 0.7489], ["O", "2i", 0.3288, 0.1428, 0.9303], ["O", "2i", 0.3477, 0.5041, 0.8203], ["O", "2i", 0.3763, 0.2366, 0.6489], ["O", "2i", 0.414, 0.4367, 0.3567], ["O", "2i", 0.46, 0.2236, 0.1232], ["N", "2i", 0.1059, 0.7234, 0.4746], ["N", "2i", 0.1472, 0.7757, 0.607], ["H", "2i", 0.1035, 0.0648, 0.8954], ["H", "2i", 0.1013, 0.9413, 0.8172], ["H", "2i", 0.1257, 0.6873, 0.41], ["H", "2i", 0.1512, 0.1035, 0.2721], ["H", "2i", 0.2187, 0.7978, 0.662], ["H", "2i", 0.1716, 0.85, 0.1666], ["H", "2i", 0.2191, 0.2368, 0.5163], ["H", "2i", 0.191, 0.5219, 0.8166], ["H", "2i", 0.2405, 0.6736, 0.0605], ["H", "2i", 0.2337, 0.2892, 0.6626], ["H", "2i", 0.3269, 0.6786, 0.9633], ["H", "2i", 0.3334, 0.0561, 0.3479], ["H", "2i", 0.3753, 0.2564, 0.8878], ["H", "2i", 0.3825, 0.1102, 0.6892], ["H", "2i", 0.4073, 0.7076, 0.515], ["H", "2i", 0.4177, 0.0222, 0.9153], ["H", "2i", 0.4881, 0.5649, 0.3391]], "relaxed_in": "r²SCAN+rVV10", "starting_structure": "a measured one from the Crystallography Open Database"}, "values": {"r²SCAN_gap_without_the_coupling_eV": 4.66, "r²SCAN_gap_with_the_coupling_eV": 4.66, "valence_top_at": "near k = (0.04, 0.21, −0.17)", "conduction_bottom_at": "near k = (0, 0.5, 0.33)", "valence_spin_splitting_meV": 0, "valence_spin_splitting_coefficient_α_eV_Å": 0, "conduction_spin_splitting_meV": 0, "conduction_spin_splitting_coefficient_α_eV_Å": 0}, "ground_state": {"method": "r²SCAN+rVV10", "program": "dft", "energy_above_hull_meV_per_atom": 133, "magnetic_order": "none"}, "notes_on_the_results": {"notes": ["Without the coupling, neither edge is a threefold level that lies clear of the other bands, so no split-off energy is given."]}, "run_times": {"this_property": ["r²SCAN single point, 2 runs (76 atoms): 17 s (16 k-points) and 45 s (60 k-points) on 16 vCPUs (Intel Xeon).", "r²SCAN single point with band energies, 3 runs (76 atoms, 16 k-points): from 16 s (bands at 15 k-points) to 86 s (bands at 67 k-points) on 16 vCPUs (Intel Xeon), summing to 2.6 min.", "r²SCAN+SOC single point with band energies (76 atoms, 16 k-points, with a search for the band edges over many further k-points): 44 s on 16 vCPUs (Intel Xeon).", "Together these used 70 vCPU-minutes."]}}